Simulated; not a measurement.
{"formula": "La2Co2Si", "space_group": "R-3m", "property": "relaxed structure and formation energy", "method": {"name": "r²SCAN+rVV10", "program": "dft", "known_error": "On compounds with a large volume per atom in our tests, it missed measured formation enthalpies by 0.06 eV per atom and volumes by 1.7% on average. Its competing phases and elements may have used any of our builds. Put on one zero, their energies agreed within 0.13 meV per atom in nine of ten, but about one magnetic run in fifty ended in another state."}, "notes": ["A learned potential took the relaxation's first steps, and DFT finished it. No distortion of lower symmetry was looked for, except any that an order of spins or orbitals brings, so the crystal may be unstable against one.", "The hull is built from a list of measured and predicted phases of these elements, in the same method. Most of those were relaxed by a learned potential and then loosely by DFT, which in a few left the potential's cell as it was.", "In our tests the cohesive energies of 22 transition metals missed by 0.4 eV per atom on average, and a compound carries its elements' errors in proportion.", "The states at the Fermi level are averaged over about 0.1 eV.", "r²SCAN puts the magnetic metals Cr, Fe and Co too low in energy beside many of their compounds, so one that has been made can seem unstable, most of all where that element is among its competing phases. In our tests, the formation energies of CoSb, Co₂P, Zr₂Co, HfCo₂, FeGe, FeSi and Cr₃Si lay about 0.1 to 0.2 eV per atom above measured ones, but those of Pt's alloys with Cr or Fe (CrPt₃, FePt, FePt₃ and Fe₃Pt) lay about as far below."], "caution": "Some of these results are doubtful; see the notes after them.", "values": {"formation_energy_eV_per_atom": -0.309, "energy_above_hull_meV_per_atom": 100, "cohesive_energy_eV_per_atom": 4.96, "band_gap_eV": 0.0, "states_at_fermi_level_per_eV_per_atom": 0.67, "unenhanced_sommerfeld_coefficient_mJ_per_K2_per_mol_of_atoms": 1.58, "density_g_per_cm3": 6.26, "volume_Å3_per_atom": 22.47, "magnetic_order": "antiferromagnetic", "kind_of_order_is_decided_in_this_method": false, "net_moment_μB_per_formula_unit": 0.0, "dimensions_of_bonding": 3, "is_polar": false, "nearest_neighbours_Å": {"Co–Si": 2.34, "La–Co": 2.86}, "neighbours": {"La": "4 Co (3 at 2.86 and 1 at 2.87 Å), 3 Si at 3.24 Å and 7 La (1 at 3.77 and 6 at 3.93 Å)", "Co": "3 Si at 2.34 Å, 3 Co at 2.53 Å and 4 La (3 at 2.86 and 1 at 2.87 Å)", "Si": "6 Co at 2.34 Å and 6 La at 3.24 Å [icosahedron]"}, "shortest_distances_of_other_pairs_Å": {"Si–Si": 3.93}, "lowest_mixture_of_other_formulas": [{"formula": "LaCoSi", "space_group": "P4/nmm", "share_of_atoms": 0.6, "formation_energy_eV_per_atom": -0.645, "structure_is_from": "the Materials Project"}, {"formula": "LaCo", "space_group": "P6_3/mmc", "share_of_atoms": 0.4, "formation_energy_eV_per_atom": -0.054, "structure_is_from": "our own calculations"}], "energy_above_that_mixture_meV_per_atom": 100}, "structure": {"cell": {"a": 3.934, "c": 25.15}, "sites": [["La", "6c", 0, 0, 0.4251], ["Co", "6c", 0, 0, 0.311], ["Si", "3a", 0, 0, 0]], "relaxed_in": "r²SCAN+rVV10", "before_relaxation": {"source": "a calculated one from the Alexandria database", "space_group": "R-3m", "cell": {"a": 3.969, "c": 26.248}, "sites": [["La", "6c", 0, 0, 0.4212], ["Co", "6c", 0, 0, 0.3109], ["Si", "3a", 0, 0, 0]]}}, "notes_on_the_results": {"notes": ["In a separate calculation of its elastic constants at 0 K, a strain lowered the structure's energy, so it came out mechanically unstable. These values are for it undistorted.", "The crystal's strongest bonds, judged by their lengths, formed layers before its relaxation, and now form a three-dimensional network. A bond that joins them, La–La, has shortened from 4.14 to 3.77 Å.", "The formation energy is relative to double hcp La, ferromagnetic fcc Co (lower in r²SCAN+rVV10 than its usual form) and diamond Si.", "Learned potentials relaxed some other structures of this formula and put them higher, and DFT didn't calculate them, so one may still be lower.", "The magnetic order is undecided, since the lowest states are too close to rank with confidence. DFT often gives a metal weak moments that the real one lacks, so this one's may not be real."]}, "run_times": {"relaxation_and_ground_state": ["The learned potential PET-OMat, first guess at the structure, which DFT may not use (5 atoms): 10 s on 4 vCPUs (AMD EPYC).", "r²SCAN+rVV10 single point, 9 runs: from 7 s (5 atoms, 338 k-points, light settings) to 34 s (5 atoms, 800 k-points, spin-polarised) on 4 vCPUs (AMD EPYC), summing to 2.4 min.", "r²SCAN+rVV10 single point, 5 runs (10 atoms, spin-polarised): from 13 s (196 k-points, light settings) to 16 s (400 k-points) on 16 vCPUs (AMD EPYC), summing to 71 s.", "r²SCAN+rVV10 relaxation, 4 runs: from 9 s (5 atoms, 432 k-points, 6 steps) to 23 s (10 atoms, 200 k-points, spin-polarised, 6 steps) on 16 vCPUs (AMD EPYC), summing to 60 s.", "r²SCAN+rVV10 single point with band energies (10 atoms, 400 k-points, bands at 148 k-points, spin-polarised): 32 s on 16 vCPUs (AMD EPYC).", "Together these used 54 vCPU-minutes."]}}